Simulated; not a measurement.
{"formula": "VCl2", "space_group": "P-3m1", "property": "surface energy and band edges", "of": {"face": "(0 0 0 1)", "termination": "Cl, with V at 1.39 Å beneath it as cut"}, "method": {"name": "r²SCAN+U+rVV10 (U = 1 eV on V) on a slab, with HSE06 for the band edges that are marked so", "program": "dft", "known_error": "Magnets with a gap are untested, and on ten faces of other crystals ionisation energies were on average 0.8 eV too low in r²SCAN and 0.4 eV off in HSE06, and up to 1.7 and 1.1 too low. No slab in those tests had a U."}, "notes": ["The slab was started in the crystal's magnetic order, and no other was tried at the face.", "Layers, chains or molecules can stay where the learned potential left them, with forces under the limit, so the outer atoms' moves are unsure.", "The moments are sizes, for each element's outermost atoms, however deep those lie. Each is within a sphere whose radius is about 0.4 of its atom's shortest bond, so a change in that bond at the face changes the value by that alone.", "The cut breaks no bond between nearest neighbours.", "With a U, the d or f electrons at a face may have several states, and no other was sought.", "The slab is bare and stoichiometric. A learned potential (PET-OMat) chose its cut and starting positions, from which r²SCAN+U+rVV10 relaxed it, with its middle held. A reconstruction may have been missed.", "The remaining notes are on the crystal's structure and ground state.", "In our tests on five chlorides and bromides, the gap in r²SCAN with a U was up to 1.5 eV too narrow.", "r²SCAN+U+rVV10 can choose the wrong magnetic order, or give one to a crystal that really has none."], "caution": "The crystal's structure or ground state is in some doubt; see the notes after the results.", "values": {"surface_energy_J_per_m2": 0.12, "cleavage_energy_meV_per_A2": 14.6, "ionisation_energy_eV": 6.0, "electron_affinity_eV": 2.76, "ionisation_energy_hse06_eV": 6.53, "electron_affinity_hse06_eV": 2.2, "gap_at_face_eV": 3.24, "tensile_surface_stress_averaged_over_directions_N_per_m": 0.0, "outer_atoms_move_out_from_slab_middle_A": {"Cl": 0.01}, "moment_within_spheres_of_topmost_atoms_μB": {"V": 2.48}, "their_moment_within_spheres_in_the_crystal_μB": {"V": 2.47}}, "structure": {"cell": {"a": 3.585, "c": 5.802}, "sites": [["V", "1a", 0, 0, 0], ["Cl", "2d", "1/3", "2/3", 0.2395]], "relaxed_in": "r²SCAN+U+rVV10 (U = 1 eV on V)", "starting_structure": "a calculated one from the Materials Project", "slab": {"atoms": 36, "thickness_A": 17.4, "surface_cell": {"a": 6.24, "b": 7.13, "gamma": 90.0}}}, "ground_state": {"method": "r²SCAN+U+rVV10", "program": "dft", "energy_above_hull_meV_per_atom": 0, "magnetic_order": "antiferromagnetic"}, "notes_on_the_results": {"notes": ["The remaining notes are on the crystal's structure and ground state.", "A non-collinear magnetic order, of which none was calculated, is likely to be lower.", "In its magnetic order, a distortion strains the crystal by up to 0.7% and shifts atoms by up to 0.03 Å, which is averaged out in the structure that is given."]}, "run_times": {"this_property": ["The learned potential PET-OMat, first guess at the structure, which DFT may not use (12 atoms): 11 s on 4 vCPUs (AMD EPYC).", "The learned potential PET-OMat, screening and relaxations of candidate slabs (at most 96 atoms, 12 faces): 4.7 min on 16 vCPUs (AMD EPYC).", "r²SCAN+U+rVV10 relaxation in a fixed cell, 2 runs (9 k-points, spin-polarised, cell with vacuum): 17 s (24 atoms, 3 steps) and 17 s (36 atoms, 2 steps) on 16 vCPUs (Intel Xeon).", "r²SCAN+U+rVV10 single point, 3 runs (spin-polarised): from 7 s (12 atoms, 60 k-points) to 28 s (36 atoms, 12 k-points, cell with vacuum) on 16 vCPUs (Intel Xeon), summing to 54 s.", "r²SCAN+U+rVV10 single point (24 atoms, 4 k-points, spin-polarised, cell with vacuum): 31 s on 4 vCPUs (Intel Xeon).", "r²SCAN+U+rVV10 single point with band energies (36 atoms, 12 k-points, bands at 16 k-points, spin-polarised, cell with vacuum): 75 s on 16 vCPUs (Intel Xeon).", "r²SCAN+U+rVV10 single point with band energies, 2 runs (12 atoms, bands at 1 k-point, spin-polarised): 12 s (36 k-points) and 14 s (3×3×3 k-mesh) on 4 vCPUs (Intel Xeon).", "HSE06 single point with band energies (12 atoms, 3×3×3 k-mesh, bands at 6 k-points, spin-polarised): 28 s on 16 vCPUs (AMD EPYC).", "HSE06 single point (24 atoms, 4 k-points, spin-polarised, cell with vacuum): 56 s on 16 vCPUs (Intel Xeon).", "Together these used 2.4 vCPU-hours."]}}